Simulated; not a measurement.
{"formula": "NbAsSe3", "space_group": "Pnma", "property": "band gap", "method": {"name": "HSE06, without phonons or spin–orbit coupling", "program": "dft", "known_error": "In our tests HSE06 closed several narrow gaps, of up to 0.3 eV, and an optical one of 0.75 eV. A zero can also be false where the real crystal has a lower symmetry."}, "notes": ["The calculation keeps the crystal's symmetry, so it could miss a gap that needs orbitals or charges to order, or atoms to pair."], "values": {"band_gap_eV": 0.0}, "structure": {"cell": {"a": 14.684, "b": 3.554, "c": 9.581}, "sites": [["Nb", "4c", 0.0446, 0.25, 0.0981], ["As", "4c", 0.3083, 0.25, 0.8663], ["Se", "4c", 0.0767, 0.25, 0.3893], ["Se", "4c", 0.0745, 0.25, 0.83], ["Se", "4c", 0.3181, 0.25, 0.6142]], "relaxed_in": "r²SCAN+rVV10", "starting_structure": "a calculated one from the Alexandria database"}, "ground_state": {"method": "r²SCAN+rVV10", "program": "dft", "energy_above_hull_meV_per_atom": 97, "band_gap_eV": 0.0, "magnetic_order": "none", "kind_of_order_is_decided_in_this_method": false}, "run_times": {"this_property": ["HSE06 single point with band energies (20 atoms, 32 k-points, bands at 8 k-points): 55 s on 32 vCPUs (AMD EPYC).", "HSE06 single point (20 atoms, 32 k-points): 44 s on 32 vCPUs (AMD EPYC).", "Together these used 53 vCPU-minutes."]}}